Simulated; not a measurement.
{"formula": "SrThBr6", "space_group": "Pmma", "property": "orbital make-up of the electronic states", "method": {"name": "r²SCAN+rVV10, with Löwdin's projections of the states", "program": "our DFT code", "known_error": "In our tests on 61 crystals, our DFT code and VASP agreed within 0.05 eV on a centre and 1 point on a share nine times in ten, but another choice of orbitals often changes a share by 10 to 60% of itself, and typically moves a centre by 0.1 eV, or by 0.3 for an early metal's d and 0.7 for a metal's p."}, "notes": ["Our DFT code projects the states on free atoms' orbitals, made orthogonal by Löwdin's method, and our own script averages over energy, so counts and shares are approximate.", "A shell's centre is the mean energy of the middle 80% of its filled states, over all its element's atoms, and its marks are the means around their 10% and 90% points. Its count includes its share of the bonds, so a formally empty shell has one too.", "Energies are from the valence-band top, and states are counted down to −12 eV, or −17 for Th 6d and Br 4p. A shell may have gaps between its marks, so its centre is a mean and needn't be a level. Weight in a distant band can pull a mark far out, and the centre too.", "The shares of the highest filled and the lowest empty state are means over any states that are degenerate with them. Those within 0.3 eV can differ, since a flatter band nearby can outweigh that state.", "In reality the 5f states of Th are much changed by spin–orbit coupling and by correlation, which are left out, so their figures are only a rough guide.", "The rest of the states lies in shells that aren't named, such as most elements' outer s, or in no orbital, as between the atoms. Most metals' empty p shells aren't projected on, so their neighbours' counts and shares take in part of that weight.", "The empty d shell of Sr is projected on for the shares, and not for the counts.", "The d shells of Sr and Th are wide enough to take in part of the neighbours' states, so their weight in the filled states can be too high.", "The f shell of Th is empty in the free atom, so its count is mixed in from other states, and its weight in the filled states depends much on the projection.", "r²SCAN puts the empty f levels of Th too low, so their share of the lowest empty states can be too high.", "These states are calculated without spin–orbit coupling, which would split Br 4p, Th 5f and Th 6d.", "The remaining notes are on the crystal's structure and ground state.", "The gap of a halide in r²SCAN+rVV10 is typically 25 to 35% too narrow, by our tests.", "With spin–orbit coupling a gap in r²SCAN+rVV10 is usually too narrow, so it needn't be nearer the real one than the gap without."], "values": {"filled_shells": {"Th 6d": {"electrons_per_atom": 2.1, "centre_eV": null, "lower_mark_eV": null, "upper_mark_eV": -1.6}, "Th 5f": {"electrons_per_atom": 0.6, "centre_eV": -1.79, "lower_mark_eV": -3.0, "upper_mark_eV": -0.7}, "Br 4p": {"electrons_per_atom": 5.4, "centre_eV": -1.83, "lower_mark_eV": -3.5, "upper_mark_eV": -0.4}}, "shares_within_0.3_eV_of_the_valence_band_top_percent": {"Br 4p": 97, "Sr 4d": 1, "the rest": 1}, "shares_within_0.3_eV_of_the_conduction_band_bottom_percent": {"Th 5f": 89, "Th 6d": 6, "Br 4p": 2, "the rest": 2}, "shares_of_the_highest_filled_state_percent": {"Br 4p": 99, "the rest": 1}, "shares_of_the_lowest_empty_state_percent": {"Th 5f": 95, "Br 4p": 1, "Sr 4d": 1, "the rest": 3}}, "structure": {"cell": {"a": 9.215, "b": 4.387, "c": 11.785}, "sites": [["Sr", "2e", 0.25, 0, 0.2379], ["Th", "2f", 0.25, 0.5, 0.7657], ["Br", "2e", 0.25, 0, 0.592], ["Br", "2f", 0.25, 0.5, 0.0487], ["Br", "4i", 0.0672, 0, 0.8638], ["Br", "4j", 0.0491, 0.5, 0.3483]], "relaxed_in": "r²SCAN+rVV10", "starting_structure": "a calculated one from the Materials Project"}, "ground_state": {"method": "r²SCAN+rVV10", "program": "our DFT code", "energy_above_hull_meV_per_atom": 32, "magnetic_order": "none"}, "notes_on_the_results": {"notes": ["Part of Th 6d lies far down, among the s bands, which pull its lower mark down to −14.0 eV, and can pull its centre too, which comes out at −4.03 eV, so neither is given as a value."]}, "run_times": {"this_property": ["Our DFT code, r²SCAN+rVV10 single point with density of states, 2 runs (16 atoms, 54 k-points, 390-point k-mesh for the density of states): 33 to 55 s each on 16 vCPUs.", "Of these, the runs added for the analysis of the shells (methods run: r²SCAN+rVV10) used 15 vCPU-minutes.", "Of these, the runs added for the analysis of the band edges (methods run: r²SCAN+rVV10) used 8.8 vCPU-minutes.", "A calculation may also rest on runs that weren't added for it."]}}